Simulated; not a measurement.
{"formula": "GdIrGe", "space_group": "Pnma", "property": "Mössbauer parameters", "of": {"nucleus": "193Ir"}, "method": {"name": "r²SCAN", "program": "dft", "known_error": "These runs use the DFT code's usual PAW data, as the ground state did."}, "notes": ["The hyperfine field rests on the calculated magnetic order, leaves out its orbital and dipolar parts, which can be as large, and isn't given as a value. It has hardly been tested at this nucleus, and may be several times off.", "Spin–orbit coupling is left out, which can move the gradients at and beside Gd and Ir. In our tests it moved some heavy elements' by next to nothing, and Bi's in Bi₂Se₃ by over half.", "The gradients are those of the magnetic state, whose order, uneven filling of the orbitals or slight distortion can give a site a gradient or an asymmetry that the structure's symmetry forbids.", "The remaining notes are on the crystal's structure and ground state.", "r²SCAN can choose the wrong magnetic order in a metal."], "structure": {"cell": {"a": 6.979, "b": 4.344, "c": 7.538}, "sites": [["Gd", "4c", 0.0015, 0.25, 0.1912], ["Ir", "4c", 0.3413, 0.25, 0.9314], ["Ge", "4c", 0.2032, 0.25, 0.607]], "relaxed_in": "r²SCAN", "starting_structure": "a calculated one from the Materials Project"}, "values": {"sites": {"Ir": {"isomer_shift_mm_per_s": 0.05, "quadrupole_splitting_mm_per_s": 2.27, "Vzz_1e21_V_per_m2": 13.3, "asymmetry": 0.8, "Vzz_axis": "at 19° to its shortest bond (to Ge)", "contact_hyperfine_field_T": null}}}, "ground_state": {"method": "r²SCAN", "program": "dft", "energy_above_hull_meV_per_atom": 0, "magnetic_order": "antiferromagnetic"}, "notes_on_the_results": {"notes": ["The parameters are for atoms at rest. Velocities are for the γ ray of 73 keV. The splitting has the sign of eQVzz, for the ground level's tabulated quadrupole moment Q of +751 mb (Stone, IAEA, INDC(NDS)-0833, 2021).", "At Ir the calculation gives a contact hyperfine field of size 4.2 T.", "By Löwdin's projections in the DFT code, Ir's d orbitals hold 8.05 electrons, and dxy + dx²−y² − (dxz + dyz)/2 − dz² is +0.07, with z along the axis of Vzz. These counts move charge from anions to cations, so they compare only between sites with like neighbours, and to about 0.03 electron. A positive imbalance makes Vzz more positive, but uneven p orbitals, which aren't counted, often outweigh it.", "The isomer shift is against Ir metal, from the density at the nucleus by a straight line that is fitted to the measured shifts of 7 sites. So few sites make the known error itself unsure, and five of them are complex ions, which we calculated in salts of our own choice."]}, "run_times": {"this_property": ["r²SCAN single point with electric field gradients (24 atoms, 420 k-points, spin-polarised): 2.7 min on 16 vCPUs (Intel Xeon).", "r²SCAN single point with electric field gradients on a coarser k-mesh as a check (24 atoms, 200 k-points, spin-polarised): 3.4 min on 16 vCPUs (Intel Xeon).", "r²SCAN single point (24 atoms, 192 k-points, spin-polarised): 2.0 min on 16 vCPUs (AMD EPYC).", "Together these used 2.2 vCPU-hours."]}}